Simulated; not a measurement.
{"formula": "Tl2ZnGeCl6", "space_group": "R-3", "property": "band gap", "method": {"name": "HSE06, without phonons or spin–orbit coupling, but for the values that name the coupling", "program": "dft", "known_error": "In our tests on 150 semiconductors to which it gave 1 to 4 eV, HSE06 missed the measured gap by 0.3 eV on average, and was up to about 1 eV too narrow in ionic ones."}, "notes": ["The change that spin–orbit coupling makes to the gap is from HSE06 made self-consistent with it.", "In our tests on five halides of Tl or Pb, HSE06's gap with the coupling was 0.4 to 1.0 eV narrower than the measured one.", "Coordinates of k are in the reciprocal axes of the conventional cell."], "values": {"band_gap_eV": 2.9, "gap_type": "indirect", "valence_top_at": "zone-boundary point k = (0, 0.5, 1)", "conduction_bottom_at": "zone-boundary point k = (0.5, 0, 0.5)", "least_direct_gap_eV": 3.57, "least_direct_gap_at": "zone-boundary point k = (0.5, 0, 0.5)", "band_gap_with_spin_orbit_eV": 2.9, "least_direct_gap_with_spin_orbit_eV": 3.56}, "structure": {"cell": {"a": 7.131, "c": 17.129}, "sites": [["Tl", "6c", 0, 0, 0.2485], ["Zn", "3a", 0, 0, 0], ["Ge", "3b", 0, 0, 0.5], ["Cl", "18f", 0.013, 0.4598, 0.748]], "relaxed_in": "r²SCAN+rVV10", "starting_structure": "a calculated one from the Alexandria database"}, "ground_state": {"method": "r²SCAN+rVV10", "program": "dft", "energy_above_hull_meV_per_atom": 45, "band_gap_eV": 2.28, "band_gap_with_spin_orbit_eV": 2.27, "magnetic_order": "none"}, "notes_on_the_results": {"notes": ["The remaining notes are on the crystal's structure and ground state.", "The crystal's relaxation began in space group R3 with 10 atoms in the primitive cell, and ended within 0.03 Å of the higher symmetry of space group R-3."]}, "run_times": {"this_property": ["HSE06 single point with band energies, 2 runs (10 atoms): 14 s (16 k-points, bands at 1 k-point) and 19 s (50 k-points, bands at 2 k-points) on 16 vCPUs (Intel Xeon).", "HSE06+SOC single point with band energies (10 atoms, 16 k-points, bands at 1 k-point): 45 s on 16 vCPUs (Intel Xeon).", "Together these used 21 vCPU-minutes."]}}